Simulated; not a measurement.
{"material": "Fm-3m VN(100) on I4/mcm V₅Si₃(100)", "family": "joints between two conductors", "design": {"substrate": "V5Si3", "film": "VN", "fit": 1}, "method": "One abrupt interface between two stoichiometric slabs in vacuum, at 0 K, with the film strained to the substrate. Indices are on the axes of each space group's standard setting. Each crystal was relaxed beforehand in r²SCAN+rVV10 in VASP. The learned potential PET-MAD ranked its faces and endings, and with D3 chose the arrangement, and but for magnetic metals and some other magnets set the film's thinning and inner displacements and each slab's far face, which DFT holds as they are. r²SCAN+rVV10 in our DFT code (PAW, 480 eV, dipole correction) relaxed up to 6 Å on each side of the interface, and the same atoms of each slab alone, for up to three pairs of endings. The values are those of the pair with the highest work of separation less the cost of its two cuts, which is the potential's less what the bare slabs gain in DFT.", "check_against_measurements": {"summary": "The works were compared with published values for 30 pairs. The 6 pairs of solid elements, whose values rest on estimated surface energies, were 0.27 J/m² off (root mean square), but the 24 of a metal on a carbide, nitride or boride, mostly measured as liquid drops and then raised by 28% (the median by which the solid metals' calculated surface energies exceed their liquids' measured surface tensions), were 1.3 J/m² too high on average, and their differences hardly beat predicting none (1.15 against 1.26 J/m²). The work functions of 41 faces, nearly all of elements, were 0.31 eV off, and 0.11 eV too low on average. Works between other compounds, and the distance, are unchecked. About a fifth of the library was added after this comparison: most of its magnets, ordered alloys and semimetals, every crystal of over 24 atoms, and those with Pr, Nd or a noble gas.", "properties": {"work of separation": {"bar": "missed, with an error in a change of 1.18 J/m², against a bar of 0.45 and 1.44 for predicting no change", "least_change_taken_as_resolved": "1.45 J/m²"}, "contact potential": {"bar": "missed, with an error in a change of 0.41 eV, against a bar of 0.30 and 0.82 for predicting no change", "least_change_taken_as_resolved": "0.45 eV"}}}, "warnings": ["VN is taken to have no magnetic order, and so has no spin here, whether or not r²SCAN would give it a moment.", "Nothing tests how far the two crystals would react in time, or whether this interface could be grown. Other faces, endings or oxygen contents can give very different values."], "substrate": {"formula": "V5Si3", "space_group": "I4/mcm", "lattice_lengths_A": [9.34, 9.34, 4.69], "face": "(100)", "cells_in_the_ending": 1, "outer_planes_before_relaxing": "V₂, V₂ at 0.5 Å, Si₂ at 1.0 Å, V₂ at 1.9 Å", "on_the_relaxed_bare_face": "each element's outermost atom lies at a depth of 0.0 Å for V and 0.7 Å for Si", "bare_work_function_eV": 3.77}, "film": {"formula": "VN", "space_group": "Fm-3m", "lattice_lengths_A": [4.099, 4.099, 4.099], "face": "(100)", "cells_in_the_ending": 1, "outer_planes_before_relaxing": "VN, VN at 2.0 Å", "on_the_relaxed_bare_face": "each element's outermost atom lies at a depth of 0.0 Å for N and 0.3 Å for V", "note": "The lattice lengths are the unstrained crystal's, and the bare levels the strained film's.", "bare_work_function_eV": 3.66}, "fit": "10 cells of VN(100) on 2 of V₅Si₃(100), with [021] along [010], in 87.6 Å² and 216 atoms; the film is strained by +2.3% and +1.9% in the plane and −0.9% along its normal", "values": {"work_of_separation_J_per_m2": 3.55, "shortest_distance_across_A": 1.94, "contact_potential_eV": -0.11}, "standard_errors": {}, "definitions": {"work_of_separation_J_per_m2": "The energy to part the interface into two relaxed slabs, with the film still strained.", "shortest_distance_across_A": "The shortest distance between an atom of the substrate and one of the film.", "contact_potential_eV": "The film's work function less the substrate's, on the bare faces that join."}, "search": ["the learned potential PET-MAD, with D3's dispersion, relaxed 30 placings of 3 pairs of endings, and has a work of separation of 4.10 J/m² for this one", "V₅Si₃ ends, before relaxing and in one cell of its face, in V₂, V₂ at 0.5 Å, Si₂ at 1.0 Å, V₂ at 1.9 Å", "VN ends, before relaxing and in one cell of its face, in VN, VN at 2.0 Å"], "other_endings": ["in the same DFT with V₅Si₃ ending in V₂, Si₂ at 1.0 Å, V₂ at 1.9 Å, V₂Si₂ at 2.6 Å, which ranks 1.04 J/m² behind: contact potential +0.04 eV and work of separation 2.37 J/m², with a bare work function of 3.62 eV for V₅Si₃ and N–V nearest across (its joined cell's furthest atom, of N, moved 0.57 Å)"], "bonding": "shortest distance across 1.94 Å (N–V, the film's atom first); contacts within 1.17 times their covalent radii and 0.7 Å of both atoms' shortest: N–V 17.1 per nm² at 1.94–2.44 Å, V–V 17.1 per nm² at 2.44–2.72 Å, V–Si 4.6 per nm² at 2.69–2.93 Å", "structure": {"cell_A": [[0.0, 9.34, 0.0], [-9.381, 0.0, 0.0], [0.0, 0.0, 38.4]], "symbols": "Si Si V V V V Si Si V V Si Si V V V V Si Si V V V V Si Si V V Si Si V V V V Si Si V V V V Si Si V V Si Si V V V V Si Si V V V V Si Si V V Si Si V V V V Si Si V V V V Si Si V V Si Si V V V V Si Si V V V V Si Si V V Si Si V V V V V N V N V N V N V N V N V N V N V N V N V N V N V N V N V N V N V N V N V N V N V N V N V N V N V N V N V N V N V N V N V N V N V N V N V N V N V N V N V N V N V N V N V N V N V N V N V N V N V N V N V N V N V N V N V N V N V N V N V N V N", "substrate_atoms": 96, "positions_from_the_learned_potential_A": [[-4.69, 7.67, 6.73], [-2.34, 1.68, 6.72], [-4.68, 2.46, 7.45], [-2.34, 6.88, 7.45], [-1.17, 0.0, 8.16], [-3.51, 0.0, 8.16], [-1.17, 4.67, 7.99], [-3.51, 4.67, 7.98], [-4.69, 6.69, 8.94], [-2.34, 2.65, 8.94], [-4.69, 1.55, 9.71], [-2.34, 7.79, 9.71], [-4.69, 4.0, 10.18], [-2.34, 5.34, 10.18], [-2.34, 0.71, 10.73], [-4.69, 8.63, 10.73], [-2.35, 3.14, 11.29], [-4.69, 6.2, 11.29], [-2.35, 7.24, 12.12], [-4.69, 2.1, 12.12], [-3.52, 4.67, 12.81], [-1.17, 4.67, 12.81], [-3.52, 0.0, 12.81], [-1.17, 0.0, 12.81], [-2.35, 2.1, 13.51], [-4.69, 7.24, 13.51], [-2.35, 6.22, 14.37], [-4.69, 3.12, 14.37], [-2.35, 8.65, 14.9], [-4.69, 0.7, 14.91], [-4.69, 5.35, 15.42], [-2.38, 3.99, 15.4], [-4.68, 7.78, 15.93], [-2.33, 1.59, 15.93], [-4.71, 2.62, 16.75], [-2.37, 6.73, 16.74], [-1.14, 0.03, 17.42], [-3.51, 0.03, 17.43], [-1.21, 4.65, 17.47], [-3.54, 4.66, 17.59], [-4.64, 6.8, 18.23], [-2.33, 2.55, 18.26], [-4.7, 1.62, 18.95], [-2.33, 7.81, 18.91], [-4.8, 4.01, 19.68], [-2.32, 5.43, 19.64], [-2.17, 0.67, 19.9], [-4.57, 8.76, 19.9], [-9.38, 7.67, 6.73], [-7.03, 1.68, 6.72], [-9.38, 2.46, 7.45], [-7.03, 6.88, 7.45], [-5.86, 0.0, 8.16], [-8.2, 0.0, 8.16], [-5.86, 4.67, 7.99], [-8.2, 4.67, 7.98], [-9.38, 6.69, 8.94], [-7.03, 2.65, 8.94], [-9.38, 1.55, 9.71], [-7.03, 7.79, 9.71], [-9.38, 4.0, 10.18], [-7.03, 5.34, 10.18], [-7.03, 0.71, 10.73], [-9.38, 8.63, 10.73], [-7.04, 3.14, 11.29], [-0.0, 6.2, 11.29], [-7.04, 7.24, 12.12], [-9.38, 2.1, 12.12], [-8.21, 4.67, 12.81], [-5.86, 4.67, 12.81], [-8.21, 0.0, 12.81], [-5.86, 0.0, 12.81], [-7.04, 2.1, 13.51], [-9.38, 7.24, 13.51], [-7.04, 6.22, 14.37], [-9.38, 3.12, 14.37], [-7.03, 8.65, 14.9], [-9.38, 0.7, 14.9], [-0.0, 5.36, 15.39], [-7.03, 3.98, 15.41], [-0.01, 7.78, 15.9], [-7.04, 1.57, 15.94], [-9.38, 2.58, 16.76], [-7.03, 6.72, 16.71], [-5.84, 0.01, 17.44], [-8.17, 9.31, 17.43], [-5.88, 4.7, 17.54], [-8.23, 4.65, 17.5], [-0.03, 6.72, 18.13], [-7.04, 2.58, 18.22], [-9.29, 1.55, 19.02], [-6.97, 7.68, 18.9], [-0.12, 4.03, 19.56], [-7.13, 5.34, 19.65], [-6.99, 0.61, 19.92], [-9.29, 8.34, 19.72], [-9.28, 7.59, 31.45], [-8.34, 0.12, 31.68], [-1.77, 8.52, 29.65], [-9.28, 7.59, 29.57], [-9.29, 7.59, 27.55], [-1.78, 8.52, 27.55], [-1.58, 8.56, 25.55], [-9.22, 7.51, 25.56], [-9.35, 7.69, 23.59], [-1.85, 8.51, 23.53], [-1.96, 8.22, 21.56], [-9.31, 7.7, 21.56], [-6.47, 8.52, 31.45], [-5.53, 1.05, 31.68], [-8.34, 0.12, 29.65], [-6.46, 8.52, 29.57], [-6.47, 8.52, 27.55], [-8.35, 0.12, 27.55], [-8.51, 0.07, 25.55], [-6.42, 8.57, 25.51], [-6.27, 8.46, 23.42], [-8.34, 0.13, 23.59], [-8.76, 0.32, 21.73], [-5.98, 8.6, 21.39], [-3.66, 0.12, 31.45], [-2.71, 1.99, 31.68], [-5.52, 1.05, 29.65], [-3.65, 0.12, 29.57], [-3.66, 0.12, 27.55], [-5.53, 1.05, 27.55], [-5.36, 1.08, 25.6], [-3.61, 0.03, 25.54], [-3.67, 0.2, 23.5], [-5.55, 1.07, 23.58], [-5.25, 1.24, 21.67], [-3.5, 0.3, 21.44], [-8.35, 4.79, 31.45], [-7.4, 6.66, 31.68], [-0.83, 5.72, 29.65], [-8.34, 4.79, 29.57], [-8.35, 4.79, 27.55], [-0.84, 5.72, 27.55], [-0.71, 5.54, 25.62], [-8.3, 4.86, 25.45], [-8.34, 4.74, 23.29], [-0.78, 5.73, 23.51], [-0.59, 5.82, 21.5], [-8.35, 4.64, 21.16], [-5.53, 5.72, 31.45], [-4.59, 7.59, 31.68], [-7.4, 6.65, 29.65], [-5.53, 5.72, 29.57], [-5.53, 5.72, 27.55], [-7.41, 6.65, 27.55], [-7.2, 6.77, 25.55], [-5.59, 5.67, 25.48], [-5.76, 5.72, 23.37], [-7.45, 6.72, 23.46], [-7.28, 7.15, 21.48], [-5.84, 5.6, 21.28], [-2.72, 6.65, 31.45], [-1.78, 8.52, 31.68], [-4.59, 7.59, 29.65], [-2.71, 6.66, 29.57], [-2.72, 6.65, 27.55], [-4.6, 7.59, 27.55], [-4.58, 7.46, 25.57], [-2.62, 6.67, 25.56], [-2.73, 6.58, 23.57], [-4.54, 7.53, 23.49], [-4.6, 7.03, 21.56], [-2.65, 6.44, 21.5], [-7.41, 1.98, 31.45], [-6.47, 3.85, 31.68], [-9.28, 2.92, 29.65], [-7.4, 1.98, 29.57], [-7.41, 1.98, 27.55], [-9.29, 2.92, 27.55], [-9.28, 3.08, 25.63], [-7.44, 1.94, 25.56], [-7.5, 2.04, 23.53], [-9.32, 2.95, 23.58], [-9.2, 2.8, 21.63], [-7.38, 1.76, 21.57], [-4.59, 2.92, 31.45], [-3.65, 4.79, 31.68], [-6.46, 3.85, 29.65], [-4.59, 2.92, 29.57], [-4.6, 2.92, 27.55], [-6.47, 3.85, 27.55], [-6.7, 3.78, 25.62], [-4.67, 3.0, 25.56], [-4.53, 2.9, 23.57], [-6.5, 3.83, 23.51], [-6.67, 3.63, 21.55], [-4.62, 3.09, 21.52], [-1.78, 3.85, 31.45], [-0.84, 5.72, 31.68], [-3.65, 4.79, 29.65], [-1.77, 3.85, 29.57], [-1.78, 3.85, 27.55], [-3.66, 4.79, 27.55], [-3.77, 5.01, 25.61], [-1.83, 3.87, 25.54], [-1.75, 3.92, 23.5], [-3.71, 4.79, 23.63], [-3.42, 4.63, 21.73], [-1.61, 3.96, 21.21], [-0.84, 1.05, 31.45], [-9.28, 2.92, 31.68], [-2.71, 1.98, 29.65], [-0.84, 1.05, 29.57], [-0.84, 1.05, 27.55], [-2.72, 1.98, 27.55], [-2.95, 1.95, 25.6], [-0.89, 1.15, 25.6], [-0.91, 0.94, 23.65], [-2.7, 2.01, 23.6], [-2.73, 2.28, 21.67], [-1.06, 1.18, 21.63]], "relaxed_positions_A": [[-4.69, 7.67, 6.73], [-2.34, 1.68, 6.72], [-4.68, 2.46, 7.45], [-2.34, 6.88, 7.45], [-1.17, 0.0, 8.16], [-3.51, 0.0, 8.16], [-1.17, 4.67, 7.99], [-3.51, 4.67, 7.98], [-4.69, 6.69, 8.94], [-2.34, 2.65, 8.94], [-4.69, 1.55, 9.71], [-2.34, 7.79, 9.71], [-4.69, 4.0, 10.18], [-2.34, 5.34, 10.18], [-2.34, 0.71, 10.73], [-4.69, 8.63, 10.73], [-2.35, 3.14, 11.29], [-4.69, 6.2, 11.29], [-2.35, 7.24, 12.12], [-4.69, 2.1, 12.12], [-3.52, 4.67, 12.81], [-1.17, 4.67, 12.81], [-3.52, 0.0, 12.81], [-1.17, 0.0, 12.81], [-2.35, 2.1, 13.51], [-4.69, 7.24, 13.51], [-2.35, 6.22, 14.37], [-4.69, 3.12, 14.37], [-2.35, 8.65, 14.91], [-4.69, 0.7, 14.91], [-4.68, 5.35, 15.43], [-2.37, 3.99, 15.42], [-4.69, 7.77, 15.94], [-2.34, 1.58, 15.94], [-4.71, 2.61, 16.76], [-2.38, 6.74, 16.76], [-1.15, 0.03, 17.45], [-3.51, 0.01, 17.43], [-1.2, 4.65, 17.51], [-3.54, 4.66, 17.61], [-4.66, 6.79, 18.26], [-2.35, 2.55, 18.26], [-4.7, 1.61, 18.96], [-2.35, 7.79, 18.96], [-4.83, 3.96, 19.67], [-2.3, 5.43, 19.66], [-2.25, 0.66, 19.92], [-4.62, 8.77, 19.93], [-9.38, 7.67, 6.73], [-7.03, 1.68, 6.72], [-9.38, 2.46, 7.45], [-7.03, 6.88, 7.45], [-5.86, 0.0, 8.16], [-8.2, 0.0, 8.16], [-5.86, 4.67, 7.99], [-8.2, 4.67, 7.98], [-9.38, 6.69, 8.94], [-7.03, 2.65, 8.94], [-9.38, 1.55, 9.71], [-7.03, 7.79, 9.71], [-9.38, 4.0, 10.18], [-7.03, 5.34, 10.18], [-7.03, 0.71, 10.73], [-9.38, 8.63, 10.73], [-7.04, 3.14, 11.29], [-0.0, 6.2, 11.29], [-7.04, 7.24, 12.12], [-9.38, 2.1, 12.12], [-8.21, 4.67, 12.81], [-5.86, 4.67, 12.81], [-8.21, 0.0, 12.81], [-5.86, 0.0, 12.81], [-7.04, 2.1, 13.51], [-9.38, 7.24, 13.51], [-7.04, 6.22, 14.37], [-9.38, 3.12, 14.37], [-7.03, 8.64, 14.91], [-9.38, 0.7, 14.91], [-0.01, 5.36, 15.4], [-7.04, 3.99, 15.42], [-0.01, 7.78, 15.92], [-7.03, 1.57, 15.94], [-9.38, 2.58, 16.76], [-7.05, 6.74, 16.74], [-5.85, -0.01, 17.45], [-8.19, 9.33, 17.45], [-5.88, 4.7, 17.53], [-8.22, 4.66, 17.53], [-0.04, 6.73, 18.16], [-7.03, 2.59, 18.24], [-9.34, 1.59, 19.05], [-6.98, 7.7, 18.98], [-0.06, 4.09, 19.62], [-7.07, 5.31, 19.66], [-7.0, 0.74, 19.88], [-9.29, 8.37, 19.76], [-9.28, 7.59, 31.53], [-8.34, 0.12, 31.75], [-1.77, 8.52, 29.73], [-9.28, 7.59, 29.65], [-9.28, 7.59, 27.63], [-1.78, 8.52, 27.63], [-1.51, 8.56, 25.65], [-9.2, 7.47, 25.62], [-9.3, 7.73, 23.63], [-1.81, 8.51, 23.64], [-1.83, 8.35, 21.68], [-9.25, 7.71, 21.58], [-6.47, 8.52, 31.53], [-5.52, 1.05, 31.75], [-8.34, 0.12, 29.73], [-6.46, 8.52, 29.65], [-6.47, 8.52, 27.63], [-8.35, 0.12, 27.63], [-8.53, 0.03, 25.65], [-6.4, 8.52, 25.59], [-6.25, 8.37, 23.48], [-8.27, 0.11, 23.69], [-8.68, 0.33, 21.82], [-5.99, 8.54, 21.45], [-3.65, 0.12, 31.53], [-2.71, 1.99, 31.75], [-5.52, 1.05, 29.73], [-3.65, 0.12, 29.65], [-3.65, 0.12, 27.63], [-5.53, 1.05, 27.63], [-5.31, 1.08, 25.65], [-3.59, 0.01, 25.62], [-3.63, 0.25, 23.6], [-5.57, 1.01, 23.68], [-5.28, 1.18, 21.79], [-3.53, 0.29, 21.5], [-8.34, 4.79, 31.53], [-7.4, 6.66, 31.75], [-0.83, 5.72, 29.73], [-8.34, 4.79, 29.65], [-8.35, 4.79, 27.63], [-0.84, 5.72, 27.63], [-0.69, 5.5, 25.69], [-8.3, 4.79, 25.54], [-8.29, 4.78, 23.32], [-0.72, 5.77, 23.58], [-0.69, 5.86, 21.59], [-8.33, 4.69, 21.23], [-5.53, 5.72, 31.53], [-4.59, 7.59, 31.75], [-7.4, 6.65, 29.73], [-5.52, 5.72, 29.65], [-5.53, 5.72, 27.63], [-7.41, 6.65, 27.63], [-7.23, 6.77, 25.65], [-5.59, 5.71, 25.55], [-5.65, 5.73, 23.42], [-7.44, 6.67, 23.55], [-7.31, 7.06, 21.58], [-5.71, 5.54, 21.31], [-2.71, 6.66, 31.53], [-1.77, 8.52, 31.75], [-4.58, 7.59, 29.73], [-2.71, 6.66, 29.65], [-2.72, 6.65, 27.63], [-4.59, 7.59, 27.63], [-4.48, 7.43, 25.63], [-2.57, 6.66, 25.63], [-2.64, 6.46, 23.64], [-4.46, 7.53, 23.57], [-4.52, 7.04, 21.64], [-2.63, 6.49, 21.53], [-7.4, 1.99, 31.53], [-6.46, 3.85, 31.75], [-9.27, 2.92, 29.73], [-7.4, 1.99, 29.65], [-7.41, 1.98, 27.63], [-9.28, 2.92, 27.63], [-9.27, 2.98, 25.65], [-7.43, 1.92, 25.64], [-7.52, 2.01, 23.65], [-9.33, 3.01, 23.62], [-9.22, 2.76, 21.7], [-7.36, 1.76, 21.59], [-4.59, 2.92, 31.53], [-3.65, 4.79, 31.75], [-6.46, 3.85, 29.73], [-4.58, 2.92, 29.65], [-4.59, 2.92, 27.63], [-6.47, 3.85, 27.63], [-6.7, 3.77, 25.66], [-4.68, 3.01, 25.62], [-4.59, 2.86, 23.59], [-6.49, 3.82, 23.59], [-6.64, 3.61, 21.62], [-4.65, 3.04, 21.5], [-1.78, 3.85, 31.53], [-0.83, 5.72, 31.75], [-3.65, 4.79, 29.73], [-1.77, 3.85, 29.65], [-1.78, 3.85, 27.63], [-3.65, 4.79, 27.63], [-3.77, 5.02, 25.67], [-1.82, 3.85, 25.62], [-1.78, 4.01, 23.53], [-3.73, 4.75, 23.68], [-3.55, 4.68, 21.74], [-1.63, 3.99, 21.31], [-0.84, 1.05, 31.53], [-9.28, 2.92, 31.75], [-2.71, 1.98, 29.73], [-0.83, 1.05, 29.65], [-0.84, 1.05, 27.63], [-2.72, 1.98, 27.63], [-2.97, 1.94, 25.65], [-0.87, 1.14, 25.64], [-0.85, 1.0, 23.65], [-2.68, 2.05, 23.65], [-2.75, 2.34, 21.7], [-1.07, 1.11, 21.62]], "largest_force_eV_per_A": 0.071}, "run_times": ["structure search with the learned potential PET-MAD and D3 (216 atoms): 474 s on 16 vCPUs (AMD EPYC).", "r²SCAN+rVV10 relaxation of a slab in our DFT code, 5 runs (96 to 216 atoms): 86 to 2,144 s each on 16 vCPUs (AMD EPYC, Intel Xeon).", "r²SCAN+rVV10 single point of a slab in our DFT code, 2 runs (216 atoms): 280 to 385 s each on 60 vCPUs (AMD EPYC, Intel Xeon).", "r²SCAN+rVV10 single point of a slab in our DFT code, 3 runs (96 to 120 atoms): 71 to 153 s each on 16 vCPUs (AMD EPYC, Intel Xeon)."]}